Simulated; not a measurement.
{"formula": "Rh3ZnGa2", "space_group": "P-3m1", "property": "relaxed structure and formation energy", "method": {"name": "r²SCAN", "program": "dft", "known_error": "On alloys and other crystals with few anions or none in our tests, it missed measured formation enthalpies by 0.05 eV per atom and volumes by 1.5% on average. Its competing phases and elements may have used any of our builds. Put on one zero, their energies agreed within 0.13 meV per atom in nine of ten, but about one magnetic run in fifty ended in another state."}, "notes": ["A learned potential took the relaxation's first steps, and DFT finished it. No distortion of lower symmetry was looked for, except any that an order of spins or orbitals brings, so the crystal may be unstable against one.", "The hull is built from a list of measured and predicted phases of these elements, in the same method. Most of those were relaxed by a learned potential and then loosely by DFT, which in a few left the potential's cell as it was.", "In our tests the cohesive energies of 22 transition metals missed by 0.4 eV per atom on average, and a compound carries its elements' errors in proportion.", "The states at the Fermi level are averaged over about 0.1 eV.", "A label such as Rh1 counts that element's sites, in the structure's order.", "The formation energy is relative to fcc Rh, hcp Zn and α-Ga."], "caution": "Some of these results are doubtful; see the notes after them.", "values": {"formation_energy_eV_per_atom": -0.719, "energy_above_hull_meV_per_atom": 0, "cohesive_energy_eV_per_atom": 4.63, "band_gap_eV": 0.0, "states_at_fermi_level_per_eV_per_atom": 0.22, "unenhanced_sommerfeld_coefficient_mJ_per_K2_per_mol_of_atoms": 0.51, "density_g_per_cm3": 10.62, "volume_Å3_per_atom": 13.39, "magnetic_order": "none", "dimensions_of_bonding": 3, "is_polar": false, "nearest_neighbours_Å": {"Rh–Ga": 2.56, "Rh–Zn": 2.59}, "neighbours": {"Rh1": "2 Zn at 2.59 Å, 6 Ga at 2.61 Å and 6 Rh at 2.97 Å", "Rh2": "5 Ga (3 at 2.56, 1 at 2.58 and 1 at 2.61 Å), 3 Zn at 2.60 Å and 6 Rh (3 at 2.97 and 3 at 3.04 Å)", "Zn": "8 Rh (2 at 2.59 and 6 at 2.60 Å) and 6 Ga at 2.96 Å", "Ga": "8 Rh (3 at 2.56, 1 at 2.58 and 4 at 2.61 Å), 3 Zn at 2.96 Å and 3 Ga at 3.05 Å"}, "lowest_mixture_of_other_formulas": [{"formula": "Rh4ZnGa3", "space_group": "R-3m", "share_of_atoms": 0.667, "formation_energy_eV_per_atom": -0.732, "structure_is_by_analogy": true}, {"formula": "Rh2ZnGa", "space_group": "Fm-3m", "share_of_atoms": 0.333, "formation_energy_eV_per_atom": -0.676, "structure_is_from": "the Materials Project"}], "energy_above_that_mixture_meV_per_atom": -6}, "structure": {"cell": {"a": 4.228, "c": 5.188}, "sites": [["Rh", "1a", 0, 0, 0], ["Rh", "2d", "1/3", "2/3", 0.3255], ["Zn", "1b", 0, 0, 0.5], ["Ga", "2d", "1/3", "2/3", 0.8232]], "relaxed_in": "r²SCAN", "before_relaxation": {"source": "a guess, made by putting other elements into another crystal's structure, and relaxing or resizing it with learned potentials", "space_group": "P-3m1", "cell": {"a": 4.229, "c": 5.186}, "sites": [["Rh", "1a", 0, 0, 0], ["Rh", "2d", "1/3", "2/3", 0.3254], ["Zn", "1b", 0, 0, 0.5], ["Ga", "2d", "1/3", "2/3", 0.8234]]}}, "notes_on_the_results": {"notes": ["Learned potentials relaxed some other structures of this formula and put them higher, and DFT didn't calculate them, so one may still be lower. The nearest is in space group P4/mmm, and is estimated to lie about 20 meV per atom higher.", "The relaxed crystal is itself among the listed phases, one built by analogy with a form of Sc₂Rh₃Zn.", "No lower state came from starting with parallel spins."]}, "run_times": {"relaxation_and_ground_state": ["The learned potential PET-MAD, first guess at the structure, which DFT may not use (6 atoms): 14 s on 4 vCPUs (AMD EPYC).", "r²SCAN single point, 5 runs (6 atoms): from 5 s (525 k-points, light settings) to 13 s (525 k-points, spin-polarised, light settings) on 4 vCPUs (AMD EPYC), summing to 44 s.", "r²SCAN relaxation (6 atoms, 525 k-points, 4 steps): 10 s on 4 vCPUs (AMD EPYC).", "r²SCAN relaxation (6 atoms, 1,152 k-points, 5 steps): 11 s on 16 vCPUs (AMD EPYC).", "r²SCAN single point with band energies (6 atoms, 486 k-points, bands at 330 k-points): 14 s on 4 vCPUs (AMD EPYC).", "Together these used 8.4 vCPU-minutes."]}}